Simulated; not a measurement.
{"formula": "V3NiP2", "space_group": "Pmc2_1", "property": "Bader charges", "method": {"name": "r²SCAN, with Bader's analysis of the density", "program": "our DFT code", "known_error": "In our tests on over 100 crystals, our DFT code's and VASP's mean charges of an element differed by 0.01 e in the median, and by about 0.3 e at most, in perchlorates, where our DFT code's match a calculation with all the electrons."}, "notes": ["Sites are numbered by element in the order of the structure's list, and are given only where an element's atoms differ by 0.05 e or more.", "A Bader charge is not an oxidation state: in a salt it's usually smaller, and in an alloy it also counts how the atoms share the space.", "Our own script averages the atoms' charges, and gives any maximum of the density on a bond between two like atoms of a non-metal or metalloid to those atoms.", "Electrons between the atoms, as in an electride, count as an atom's unless the density has a maximum there.", "The remaining notes are on the crystal's structure and ground state.", "r²SCAN can give a metal moments that are too large, or that the real one lacks, and can choose the wrong order."], "values": {"mean_charges_e": {"V": 1.01, "Ni": -0.22, "P": -1.41}, "charges_of_unlike_sites_e": {"V1": 1.13, "V2": 0.9, "V3": 1.0, "P1": -1.38, "P2": -1.44}, "mean_basin_volumes_Å3": {"V": 9.9, "Ni": 11.1, "P": 16.1}}, "structure": {"cell": {"a": 3.369, "b": 7.054, "c": 6.144}, "sites": [["V", "2a", 0, 0.073, 0], ["V", "2a", 0, 0.3073, 0.4037], ["V", "2b", 0.5, 0.4226, 0.0891], ["Ni", "2b", 0.5, 0.1915, 0.6925], ["P", "2a", 0, 0.3767, 0.7861], ["P", "2b", 0.5, 0.1079, 0.2867]], "relaxed_in": "r²SCAN", "starting_structure": "a guess, made by putting other elements into another crystal's structure, and relaxing or resizing it with learned potentials"}, "ground_state": {"method": "r²SCAN", "program": "our DFT code", "energy_above_hull_meV_per_atom": 53, "magnetic_order": "antiferromagnetic"}, "notes_on_the_results": {"notes": ["The remaining notes are on the crystal's structure and ground state.", "Another structure of this formula, one from the Materials Project in space group Pm, lies 36 meV per atom below the crystal."]}, "run_times": {"this_property": ["Our DFT code, r²SCAN single point with Bader charges (24 atoms, 336 k-points, spin-polarised): 2.7 min on 16 vCPUs (Intel Xeon)."]}}